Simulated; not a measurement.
{"formula": "Ca3Ni3PdO8", "space_group": "R-3m", "property": "magnetic ordering temperature, exchange couplings and magnons", "method": {"name": "r²SCAN+U (U = 2.4 eV on Ni) fit to collinear orders' energies, with a classical Monte Carlo", "program": "The DFT code and UppASD 6.0.2", "known_error": "On oxides and fluorides with a U it was mostly too low, and came within a quarter of the measured ordering temperature for 7 of 9 in our first test but only 1 of 11 in a second, where it gave 0.1 to 2 times the measured one, and it was far too high for a ferromagnetic iodide."}, "notes": ["The couplings are from the energies of collinear orders, with the relaxed crystal held. 17 runs were made, in cells of up to 30 atoms. The k-meshes have 30 to 64 points.", "The magnons are from linear spin-wave theory without anisotropy.", "The Curie–Weiss temperature is much rougher than an ordering temperature, and can have the wrong sign where couplings compete.", "A coupling's neighbours are the number of such pairs that an atom of its first site has, on average.", "With the same couplings, quantum spins S would have mean-field and Curie–Weiss temperatures (S + 1)/S times as large as these classical ones.", "With a U the couplings and magnons may still be too strong. Classical spins order too low, which can hide that in the temperature.", "The remaining notes are on the crystal's structure and ground state.", "In our tests on oxides of divalent Mn or Ni, the gap in r²SCAN with a U was mostly too narrow, by up to 1.8 eV.", "r²SCAN+U can choose the wrong magnetic order, or give one to a crystal that really has none."], "caution": "Some of these results are doubtful; see the notes after them.", "values": {"neel_temperature_K": 23, "mean_field_temperature_K": 40, "curie_weiss_temperature_K": 35, "model_keeps_the_order": true, "magnon_bandwidth_meV": 16, "fastest_magnon_speed_km_per_s": 0.84, "slowest_magnon_speed_km_per_s": 0.55, "mean_spins_with_what_they_induce_μB": {"Ni": 2.0}, "chief_couplings": [{"pair": "Ni–Ni", "distance_Å": 3.13, "neighbours": 4, "spins": "parallel", "J_meV": 2.55}, {"pair": "Ni–Ni", "distance_Å": 6.26, "neighbours": 2, "spins": "parallel", "J_meV": -0.28}, {"pair": "Ni–Ni", "distance_Å": 6.3, "neighbours": 4, "spins": "opposed", "J_meV": -0.18}]}, "structure": {"cell": {"a": 6.257, "c": 15.488}, "sites": [["Ca", "9d", 0.5, 0, 0.5], ["Ni", "9e", 0.5, 0, 0], ["Pd", "3a", 0, 0, 0], ["O", "6c", 0, 0, 0.2584], ["O", "18h", 0.1598, 0.8402, 0.0687]], "relaxed_in": "r²SCAN+U (U = 2.4 eV on Ni)", "starting_structure": "a calculated one from the Alexandria database"}, "ground_state": {"method": "r²SCAN+U", "program": "dft", "energy_above_hull_meV_per_atom": 40, "magnetic_order": "antiferromagnetic"}, "notes_on_the_results": {"notes": ["They are fitted to E = −Σ J e·e over pairs of unit vectors, so a positive J favours parallel spins. There are 7 couplings, out to 6.3 Å, which take in those of longer bonds. Of the couplings, 4 are too small to tell from none, and taken as none. The fit misses the energies by 0.23 meV per spin, where those energies span 7.5 meV per spin. So large a misfit could hide weak couplings that matter, so the results are rough.", "All of one atom's couplings add up to: Ni +10.4 meV. In such a sum each counts as positive where it favours this order. In the model, parallel spins lie 0.70 meV per spin above this order, with the structure held.", "In the model this order is stable against every small turn, so no spiral, canting or other order lies lower."]}, "run_times": {"this_property": ["r²SCAN+U single point, 4 runs (spin-polarised): from 14 s (15 atoms, 4×4×4 k-mesh) to 29 s (30 atoms, 32 k-points) on 4 vCPUs (AMD EPYC), summing to 89 s.", "r²SCAN+U single point, 13 runs (30 atoms, spin-polarised): from 15 s (36 k-points) to 29 s (30 k-points) on 16 vCPUs (AMD EPYC), summing to 4.5 min.", "UppASD, classical Heisenberg Monte Carlo temperature scan with the model's ground state and spin waves (6 spins and 30 couplings per cell, supercells of some thousands of spins): 17 s on 16 vCPUs (Intel Xeon).", "Together these used 83 vCPU-minutes."]}}